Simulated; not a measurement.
{"formula": "MnPt6Ge", "space_group": "P4/mmm", "property": "relaxed structure and formation energy", "method": {"name": "r²SCAN", "program": "our DFT code", "known_error": "On magnetic metals in our tests, it missed measured formation enthalpies by 0.08 eV per atom and volumes by 2% on average. Its competing phases and elements may have used any of our builds. Put on one zero, their energies agreed within 0.13 meV per atom in nine of ten, but about one magnetic run in fifty ended in another state."}, "notes": ["A learned potential took the relaxation's first steps, and DFT finished it. No distortion of lower symmetry was looked for, except any that an order of spins or orbitals brings, so the crystal may be unstable against one.", "The values with spin–orbit coupling rest on a further run, with no atom moved and the spins started along c. All the others leave it out. In our tests on six compounds, our DFT code and VASP differed by 0.01 eV per atom on average in the coupling's effect on the formation energy.", "The hull is built from a list of measured and predicted phases of these elements, in the same method. Most of those were relaxed by a learned potential and then loosely by DFT, which in a few left the potential's cell as it was.", "In our tests the cohesive energies of 22 transition metals missed by 0.4 eV per atom on average, and a compound carries its elements' errors in proportion.", "The states at the Fermi level are averaged over about 0.1 eV.", "A label such as Pt1 counts that element's sites, in the structure's order.", "The formation energy is relative to antiferromagnetic δ-Mn (lower in r²SCAN than its usual form), fcc Pt and diamond Ge.", "Our list of phases has no other structure of this formula, so none was compared.", "r²SCAN can give a metal moments that are too large, or that the real one lacks, and can choose the wrong order."], "structure": {"cell": {"a": 3.915, "c": 7.883}, "sites": [["Mn", "1a", 0, 0, 0], ["Pt", "1c", 0.5, 0.5, 0], ["Pt", "1d", 0.5, 0.5, 0.5], ["Pt", "4i", 0, 0.5, 0.2487], ["Ge", "1b", 0, 0, 0.5]], "relaxed_in": "r²SCAN", "before_relaxation": {"source": "a calculated one from the Alexandria database", "space_group": "P4/mmm", "cell": {"a": 3.943, "c": 7.944}, "sites": [["Mn", "1a", 0, 0, 0], ["Pt", "1c", 0.5, 0.5, 0], ["Pt", "1d", 0.5, 0.5, 0.5], ["Pt", "4i", 0, 0.5, 0.2471], ["Ge", "1b", 0, 0, 0.5]]}}, "values": {"formation_energy_eV_per_atom": -0.371, "energy_above_hull_meV_per_atom": 52, "cohesive_energy_eV_per_atom": 5.52, "band_gap_eV": 0.0, "states_at_fermi_level_per_eV_per_atom": 0.67, "unenhanced_sommerfeld_coefficient_mJ_per_K2_per_mol_of_atoms": 1.59, "density_g_per_cm3": 17.84, "volume_Å3_per_atom": 15.1, "magnetic_order": "antiferromagnetic", "kind_of_order_is_decided_in_this_method": true, "net_moment_μB_per_formula_unit": 0.0, "formation_energy_with_spin_orbit_eV_per_atom": -0.343, "band_gap_with_spin_orbit_eV": 0.0, "states_at_fermi_level_with_spin_orbit_per_eV_per_atom": 0.68, "dimensions_of_bonding": 3, "is_polar": false, "nearest_neighbours_Å": {"Mn–Pt": 2.77, "Pt–Ge": 2.77, "Pt–Pt": 2.77}, "neighbours": {"Mn": "12 Pt at 2.77 Å [cuboctahedron]", "Pt1": "4 Mn at 2.77 Å and 8 Pt at 2.77 Å [cuboctahedron]", "Pt2": "4 Ge at 2.77 Å and 8 Pt at 2.79 Å [cuboctahedron]", "Pt3": "8 Pt (6 at 2.77 and 2 at 2.79 Å), 2 Mn at 2.77 Å and 2 Ge at 2.79 Å [cuboctahedron]", "Ge": "12 Pt (4 at 2.77 and 8 at 2.79 Å) [cuboctahedron]"}, "shortest_distances_of_other_pairs_Å": {"Mn–Mn": 3.91, "Ge–Ge": 3.91, "Mn–Ge": 3.94}, "lowest_mixture_of_other_formulas": [{"formula": "Pt2Ge", "space_group": "I4/mmm", "share_of_atoms": 0.375, "formation_energy_eV_per_atom": -0.428, "structure_is_by_analogy": true}, {"formula": "MnPt5", "space_group": "Cmmm", "share_of_atoms": 0.375, "formation_energy_eV_per_atom": -0.357, "structure_is_from": "Alexandria"}, {"formula": "MnPt3", "space_group": "Pm-3m", "share_of_atoms": 0.25, "formation_energy_eV_per_atom": -0.515, "structure_is_from": "the Materials Project"}], "energy_above_that_mixture_meV_per_atom": 52}, "run_times": {"relaxation_and_ground_state": ["The learned potential PET-OMat, first guess at the structure, which DFT may not use (8 atoms): 7 s on 4 vCPUs (AMD EPYC).", "Our DFT code, r²SCAN single point, 11 runs (spin-polarised): from 9 s (8 atoms, 64 k-points) to 33 s (8 atoms, 800 k-points) on 4 vCPUs (AMD EPYC), summing to 3.7 min.", "Our DFT code, r²SCAN single point, 4 runs (spin-polarised): from 13 s (16 atoms, 250 k-points, light settings) to 48 s (32 atoms, 128 k-points, light settings) on 16 vCPUs (AMD EPYC), summing to 1.7 min.", "Our DFT code, r²SCAN relaxation (8 atoms, 294 k-points, spin-polarised, 5 steps): 11 s on 16 vCPUs (AMD EPYC).", "Our DFT code, r²SCAN single point with band energies (16 atoms, 400 k-points, bands at 164 k-points, spin-polarised): 30 s on 16 vCPUs (AMD EPYC).", "Our DFT code, r²SCAN single point with density of states (16 atoms, 72 k-points, 576-point k-mesh for the density of states, spin-polarised): 22 s on 16 vCPUs (AMD EPYC).", "Our DFT code, r²SCAN+SOC single point with density of states (16 atoms, 72 k-points, 576-point k-mesh for the density of states): 72 s on 16 vCPUs (AMD EPYC).", "Together these used 79 vCPU-minutes."]}}